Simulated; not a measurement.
{"formula": "RhAs3", "space_group": "Im-3", "property": "the elastic constants, and the bulk, shear and Young's moduli", "method": {"name": "small strains, starting from the crystal as relaxed in BLYP", "program": "our DFT code", "run_in": "BLYP", "as_run": ["Our DFT code strained the relaxed crystal, in BLYP."], "in_general": "The cell is strained slightly along each independent direction, its atoms are relaxed, and the elastic constants are read from the stresses, in the ground state's own method and magnetic order. The moduli are Hill's means for a dense polycrystal at 0 K. They say how a perfect crystal gives at first, and nothing of when it yields or breaks. Our DFT code, VASP or ABINIT gives the forces and stresses, and our own scripts fit the constants to them. Outside our DFT code they also relax the atoms, and they correct VASP's stress for its cutoff."}, "notes": ["Our DFT code strained the relaxed crystal, in BLYP."], "values": {"bulk_modulus_in_GPa": 95, "shear_modulus_in_GPa": 66, "Young's_modulus_in_GPa": 160}, "structure": {"cell": {"a": 8.74}, "sites": [["Rh", "8c", 0.25, 0.25, 0.25], ["As", "24g", 0, 0.1458, 0.3479]], "relaxed_in": "BLYP", "starting_structure": "a measured one from the Crystallography Open Database"}, "notes_on_the_results": {"notes": ["Elastic constants in GPa (atoms relaxed under strains of about 2%): C₁₁ = 188, C₁₂ = 48.8, C₄₄ = 63.2.", "A polycrystal, by Hill's mean: bulk modulus 95.3 GPa, shear modulus 65.7 GPa, Young's modulus 160 GPa, Poisson's ratio 0.22."]}, "run_times": {"this_calculation": ["Our DFT code, BLYP relaxation in a fixed cell for the elastic constants, 2 runs (16 atoms, 9×9×9 k-mesh): 2.1 min (4 steps) and 3.6 min (5 steps) on 16 vCPUs."]}}